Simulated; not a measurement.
{"formula": "MnPd14Sb", "space_group": "P4/mmm", "property": "altermagnetism and spin splitting", "method": {"name": "r²SCAN", "program": "dft", "known_error": "Its classing of a given order agreed with a second analysis for all 137 antiferromagnets in our tests, so it is as sure as the calculated order and structure."}, "notes": ["In the calculated order, spins are opposed in all of the Mn–Mn pairs at 5.59 Å and in none at 7.77 Å. The real crystal's pattern can be another.", "The values leave out spin–orbit coupling.", "The remaining notes are on the crystal's structure and ground state.", "r²SCAN can give a metal moments that are too large, or that the real one lacks, and can choose the wrong order."], "values": {"is_altermagnet": false, "largest_spin_moment_within_a_sphere_μB": 4.23}, "structure": {"cell": {"a": 5.594, "c": 7.767}, "sites": [["Mn", "1a", 0, 0, 0], ["Pd", "1b", 0, 0, 0.5], ["Pd", "1d", 0.5, 0.5, 0.5], ["Pd", "2e", 0, 0.5, 0.5], ["Pd", "2f", 0, 0.5, 0], ["Pd", "8r", 0.2487, 0.2487, 0.2483], ["Sb", "1c", 0.5, 0.5, 0]], "relaxed_in": "r²SCAN", "starting_structure": "a calculated one from the Alexandria database"}, "ground_state": {"method": "r²SCAN", "program": "dft", "energy_above_hull_meV_per_atom": 11, "magnetic_order": "antiferromagnetic"}, "notes_on_the_results": {"notes": ["It isn't an altermagnet, since a translation takes one spin's atoms to the other's, which makes the two spins' bands the same at every k-point. None of the orders that were searched is one."]}}